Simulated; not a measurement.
{"formula": "Pu2AsS", "space_group": "R-3m", "property": "optical response and colour of a metal", "method": {"name": "r²SCAN", "program": "dft", "known_error": "In our tests on 21 metals, its reflectance near 633 nm missed the measured one by 4 percentage points in the median, but by 19 to 28 in copper, TiN and AuAl₂, and in an earlier test by 38 in VN."}, "notes": ["The spectrum is that of independent particles, without local fields or spin–orbit coupling. The free electrons' damping isn't calculated, but taken as 0.1 eV. The transitions between bands are smeared by 0.1 eV, and their lifetimes, which would smooth peaks and dips, are left out.", "A reflectance is a flat surface's at normal incidence, and the colour is that of its mirror reflection in daylight. They and ε are means over polarisations. The film is free-standing and has that mean ε, and the sunlight is AM1.5G. The sphere is far smaller than the wavelength, and a value for a range is a mean over photon energy. The dip is the lowest clear local minimum from 390 to 750 nm, and its place is only rough.", "These are the figures of the magnetic order that is given, and can change much with that order. The plasma energy and colour can be far off if the moments are false. Correlation, which makes the electrons of a narrow f band heavier, is left out, so the real plasma energies are probably lower. r²SCAN misplaces the f levels of Pu, so the transitions from or to them are unreliable.", "The lowest plasmon is taken as the first energy at which ε₁ rises through zero with an ε₂ under 2, or under 5 if that zero is sharp. The strongest peak of energy loss can lie far higher. Over 8 eV ε₁ often grazes zero, so the plasmon can be many eV wide, and another zero could have counted. Its energy hasn't been tested against measurement.", "The remaining notes are on the crystal's structure and ground state.", "A partly filled 5f shell has several states in r²SCAN, and a calculation can end in one that is up to 0.1 eV per atom above the lowest, with another gap and another ranking of the magnetic orders. In our tests, r²SCAN's volumes for metals with moments on plutonium ran from 6% too small to 10% too large.", "The ground state's moments on plutonium are the spins alone, without the orbital moments that spin–orbit coupling brings. The real moments on plutonium, and their order, may be quite different, and in many such metals they vanish.", "DFT can miss strong correlation in the 5f bands of plutonium, so the real states at the Fermi level may be quite different.", "r²SCAN can give a metal moments that are too large, or that the real one lacks, and can choose the wrong order."], "structure": {"cell": {"a": 4.064, "c": 20.304}, "sites": [["Pu", "6c", 0, 0, 0.2487], ["As", "3a", 0, 0, 0], ["S", "3b", 0, 0, 0.5]], "relaxed_in": "r²SCAN", "starting_structure": "a calculated one from the Alexandria database"}, "values": {"unscreened_plasma_energy_of_free_electrons_eV": 1.01, "least_unscreened_plasma_energy_over_polarisations_eV": 0.16, "polarisation_of_plasmon_and_onset": "across c", "lowest_plasmon_eV": 13.49, "interband_onset_eV": null, "reflectance_percent": {"450 nm": 31, "550 nm": 37, "633 nm": 35, "650 nm": 37}, "permittivity_at_633_nm": {"ε1": 2.4, "ε2": 8.5}, "dip_in_reflectance": {"wavelength_nm": 600, "reflectance_percent": 31}, "interband_ε2": {"0.5 eV": 18, "0.75 eV": 17, "1 eV": 18, "1.25 eV": 32, "1.5 eV": 16, "2 eV": 8.0, "3 eV": 6.1, "5 eV": 6.9}, "colour_CIELAB": {"L*": 65, "a*": -4, "b*": 6, "C*": 7}, "sunlight_absorbed_by_an_opaque_piece_percent": 58, "daylight_through_a_10_nm_film_percent": 45, "width_of_hyperbolic_range_eV": 0.0, "absorption_of_a_small_sphere_in_water_um2_per_um3": {"400 to 700 nm": 18, "700 to 1350 nm": 6.8}, "mean_interband_ε2_from_800_to_2500_nm": 20}, "ground_state": {"method": "r²SCAN", "program": "dft", "energy_above_hull_meV_per_atom": 13, "magnetic_order": "antiferromagnetic"}, "notes_on_the_results": {"notes": ["The free electrons' plasma energy is 1.01 eV (1.2 across c and 0.2 along c). The plasmon is given for light polarised across c, where the crystal conducts best. That polarisation's ε₁ first rises through zero at 0.19 eV, but with an ε₂ of 36 that is too damped to count as a plasmon. The lowest zero that is sharp, or has little loss, is the plasmon at 13.49 eV.", "Up to 8 eV, the mean ε₂ of the transitions between bands has local peaks of 32 at 1.2 eV, 9.0 at 4.6 eV and 8.2 at 7.1 eV. For light polarised across c, the ε₂ of the transitions between bands is already over 1 at 0.3 eV, the lowest energy that is looked at, so no onset is given. A clear window, in which it stays under 1 just above the plasmon, is looked for only where the plasmon lies under 5 eV.", "Between 0.5 and 5 eV, a small sphere of it in water absorbs with its most prominent peak at 1.96 eV, where its cross-section for each volume is 17 μm² per μm³ and ε is 1.9 + 8.4i for the polarisation that absorbs most. By 5 eV that cross-section has risen further, to 39. The sphere's plasmon needs ε₁ near −3.5 and a small ε₂.", "From 1.27 eV to 1.57 eV, ε₁ is negative for one polarisation and positive for another, and that is the widest of several such stretches. But to count as hyperbolic it has to be larger in size than ε₂ in both, and no such range is 0.05 eV wide. Within that stretch it comes nearest at 1.36 eV, where ε is −3.5 + 20i across c and 6.0 + 29i along c."]}, "run_times": {"this_property": ["r²SCAN single point with independent-particle optics (8 atoms, 432 k-points, 103 empty bands, k·p interpolation between the k-points, spin-polarised): 35 min on 16 vCPUs (Intel Xeon)."]}}